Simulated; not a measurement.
{"formula": "MgSiAsP", "space_group": "Cc", "property": "point defect", "of": {"defect": "Fe on Mg's site"}, "method": {"name": "HSE06 supercell at one k-point, with the atoms held where r²SCAN left them after a search in PBEsol, and corrected for its size", "program": "VASP 6.6.1, with our DFT code for the band gap and the permittivities, and pydefect 0.10.1 for the correction", "known_error": "Twelve levels of V to Ni in five semiconductors, none an oxide or halide, lay 0.2 eV too near the valence band on average and up to 0.75."}, "notes": ["Charges from +2 to −4 were calculated, in a supercell of 48 atoms whose images lie 10.5 Å apart. There, at one mean-value k-point, away from Γ, VASP relaxed 34 defect structures with PBEsol, and then, with r²SCAN, the best at each charge that the defect held. A relaxation stops, often at its first step in the second functional, once it is predicted to gain under 4 meV more in the first or 8 meV in the second, and that gain is counted. One that runs out of steps may have up to 50 meV left. The size correction (after Kumagai and Oba) uses a static permittivity of 10.4 to 10.7 by axis.", "Where Fe has a partly filled d or f shell, its levels are less sure, since its structures and spins are r²SCAN's, and a hybrid too can misplace such a shell.", "An electron that might trap itself beside it wasn't sought. Only the nearest neighbours are listed, so longer bonds may be left out.", "The remaining notes are on the crystal's structure and ground state.", "The gap in r²SCAN is typically 20 to 30% too narrow, by our tests."], "caution": "Some of these results are doubtful; see the notes after them.", "values": {"host_band_gap_eV": 1.86, "stable_charges": [1, 0], "transition_levels": [{"charges": "+1/0", "above_valence_band_eV": 0.05, "below_conduction_band_eV": 1.81}]}, "structure": {"cell": {"a": 8.232, "b": 8.232, "c": 6.594, "beta": 127.78}, "sites": [["Mg", "4a", 0, 0.1317, 0], ["Si", "4a", 0.0118, 0.3802, 0.4996], ["As", "4a", 0.1519, 0.1429, 0.7494], ["P", "4a", 0.1127, 0.3969, 0.2502]], "relaxed_in": "r²SCAN", "starting_structure": "a calculated one from the Open Quantum Materials Database"}, "ground_state": {"method": "r²SCAN", "program": "our DFT code", "energy_above_hull_meV_per_atom": 2, "magnetic_order": "none"}, "notes_on_the_results": {"notes": ["VASP then ran HSE06 on three of the defect's structures and on the perfect cell, with the atoms held. Those are the states that were stable in r²SCAN or might become so, and the hybrid hasn't tested any other charge. The valence-band top is the perfect cell's highest level, moved by r²SCAN's step from its k-point to the true top, and the gap of 1.9 eV is HSE06's by our DFT code.", "As the Fermi level rises through the gap, the defect's charge goes from +1 to 0. (+1/0) lies 0.05 eV above the valence-band top and 1.81 eV below the conduction-band bottom. No negative state was found to be stable in the gap (though the crossing (0/−1) lies only 0.11 eV inside the conduction band).", "Counting from the valence-band top, the study from r²SCAN's energies, in the same gap, has (+1/0) at 0.41 eV; (0/−1) at 1.65 eV.", "At a charge of 0, with four unpaired electrons and 97% of the atoms' spin on one Fe, it has 2 P at 2.39 Å and 2 As at 2.51 Å, where Mg had 2 P at 2.55 Å and 2 As at 2.62 Å. At a charge of +1, with five unpaired electrons and 88% of the atoms' spin on one Fe, it has 2 P at 2.39 Å and 2 As at 2.50 Å, where Mg had 2 P at 2.55 Å and 2 As at 2.62 Å.", "The level (+1/0) lies so near the valence-band top that the charge +1 may not be stable."]}, "run_times": {"this_property": ["Our DFT code, r²SCAN single point (8 atoms, 60 k-points): 7 s on 4 vCPUs (AMD EPYC).", "Our DFT code, HSE06 single point with band energies (8 atoms, 60 k-points, bands at 4 k-points): 65 s on 16 vCPUs (AMD EPYC).", "Our DFT code, r²SCAN single point with band energies (8 atoms, 5×5×5 k-mesh, bands at 4 k-points): 13 s on 4 vCPUs (AMD EPYC).", "Our DFT code, r²SCAN DFPT Γ-point phonons, permittivity and Born charges with their ground state (8 atoms, 80 k-points, further k-points of its own for the field's response): 46 s on 16 vCPUs (AMD EPYC).", "pydefect, finite-size charge corrections, 40 runs: 1 to 3 s each on 4 vCPUs, summing to 91 s.", "Its runs, timed or not, include those on the perfect crystal, and the semilocal search for the defect's structures."]}}